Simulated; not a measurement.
{"series": "Ga0.75Sc0.25N with 2 X on cation sites, in a cell of 48 formula units, stress-free", "what_changes": "the element X", "about": "These values are gathered from the members' own records, and the series may have further members that aren't given here. A pair of members is compared in the methods that have both. The methods disagree on it if two put it in opposite orders, each by more than any stated margin, and it's otherwise too close to tell if one is within that margin. Signs are counted likewise. A percentage is null where the mean size is within the margin. Agreement between methods doesn't show that they're right.", "quantities": [{"quantity": "the rock salt phase's energy over the wurtzite phase's, in meV per formula unit", "methods_and_checks": ["DFT, from structures that the learned potential PET-MAD proposed. Each semilocal functional has its own relaxations, and any other method is a single point on those of r²SCAN+rVV10. Rock salt's cations are always quasi-random. The nearest checks against measurements follow, for r²SCAN+rVV10. The dopant's share past which rock salt is lower than wurtzite, against where it first appears in films: 33% off on 4 values (mark 25%). This missed our marks. It's 49% against 35 to 40% in AlScN, 37% against 58% in ZnMgO, and 19% against 30% in AlCrN."], "members": [{"member": "B", "r²SCAN+rVV10": 449.5, "r²SCAN": 496.3, "PBEsol": 428.1, "LDA": 428.5, "HSE06": 505.3}, {"member": "Y", "r²SCAN+rVV10": 442.3, "r²SCAN": 497.9, "PBEsol": 413.8, "LDA": 410.3, "HSE06": 504.8}, {"member": "La", "note": "Its own record lists a doubt. In r²SCAN, the rock salt phase distorted past our own limit of 0.40 Å rms.", "r²SCAN+rVV10": 482.1, "PBEsol": 447.0, "LDA": 445.7, "HSE06": 536.8}, {"member": "Lu", "r²SCAN+rVV10": 432.8, "r²SCAN": 489.3, "PBEsol": 407.0, "LDA": 402.4, "HSE06": 497.7}, {"member": "Gd", "r²SCAN+rVV10": 459.2, "r²SCAN": 514.8, "PBEsol": 428.5, "LDA": 425.6, "HSE06": 522.9}, {"member": "In", "r²SCAN+rVV10": 467.1, "r²SCAN": 523.6, "PBEsol": 443.9, "LDA": 440.9, "HSE06": 533.9}], "agreement": {"margin": 2.0, "all methods": {"on_each_member's_sign": {"agree": 6, "disagree": 0}, "on_each_pair's_order": {"agree": 13, "disagree": 1, "too_close_to_tell": 1}}, "PBEsol against r²SCAN+rVV10": {"on_each_member's_sign": {"agree": 6, "disagree": 0}, "on_each_pair's_order": {"agree": 14, "disagree": 0, "too_close_to_tell": 1}, "mean_difference": -27.5, "mean_absolute_difference_as_percent_of_the_mean_size": 6.0, "mean_absolute_difference_in_changes_between_members_as_percent_of_their_mean_size": 28.3}, "LDA against r²SCAN+rVV10": {"on_each_member's_sign": {"agree": 6, "disagree": 0}, "on_each_pair's_order": {"agree": 14, "disagree": 1}, "mean_difference": -29.9, "mean_absolute_difference_as_percent_of_the_mean_size": 6.6, "mean_absolute_difference_in_changes_between_members_as_percent_of_their_mean_size": 30.5}, "HSE06 against r²SCAN+rVV10": {"on_each_member's_sign": {"agree": 6, "disagree": 0}, "on_each_pair's_order": {"agree": 14, "disagree": 0, "too_close_to_tell": 1}, "mean_difference": 61.4, "mean_absolute_difference_as_percent_of_the_mean_size": 13.5, "mean_absolute_difference_in_changes_between_members_as_percent_of_their_mean_size": 26.9}, "r²SCAN against r²SCAN+rVV10": {"on_each_member's_sign": {"agree": 5, "disagree": 0}, "on_each_pair's_order": {"agree": 9, "disagree": 0, "too_close_to_tell": 1}, "mean_difference": 54.2, "mean_absolute_difference_as_percent_of_the_mean_size": 12.0, "mean_absolute_difference_in_changes_between_members_as_percent_of_their_mean_size": 23.7}}}, {"quantity": "the wurtzite phase's gap, in eV", "methods_and_checks": ["DFT, from structures that the learned potential PET-MAD proposed. Each semilocal functional has its own relaxations, and any other method is a single point on those of r²SCAN+rVV10. The gap counts a defect's level. The nearest checks against measurements follow. The HSE06 gap, against AlScN, AlBN, AlYN and ZnMgO films: 12% off on 13 values (mark 10%); the changes are 39% off; 7 of 8 go the right way. This missed our marks."], "members": [{"member": "B", "r²SCAN+rVV10": 2.88, "r²SCAN": 2.88, "PBEsol": 2.44, "LDA": 2.65, "HSE06": 3.71}, {"member": "Y", "r²SCAN+rVV10": 2.79, "r²SCAN": 2.8, "PBEsol": 2.35, "LDA": 2.54, "HSE06": 3.6}, {"member": "La", "r²SCAN+rVV10": 2.52, "r²SCAN": 2.52, "PBEsol": 2.06, "LDA": 2.23, "HSE06": 3.39}, {"member": "Lu", "r²SCAN+rVV10": 2.82, "r²SCAN": 2.83, "PBEsol": 2.38, "LDA": 2.58, "HSE06": 3.64}, {"member": "Gd", "r²SCAN+rVV10": 2.77, "r²SCAN": 2.78, "PBEsol": 2.33, "LDA": 2.52, "HSE06": 3.59}, {"member": "In", "r²SCAN+rVV10": 2.66, "r²SCAN": 2.66, "PBEsol": 2.23, "LDA": 2.43, "HSE06": 3.48}], "agreement": {"margin": 0.03, "all methods": {"on_each_member's_sign": {"agree": 6, "disagree": 0}, "on_each_pair's_order": {"agree": 13, "disagree": 0, "too_close_to_tell": 2}}, "r²SCAN against r²SCAN+rVV10": {"on_each_member's_sign": {"agree": 6, "disagree": 0}, "on_each_pair's_order": {"agree": 13, "disagree": 0, "too_close_to_tell": 2}, "mean_difference": 0.005, "mean_absolute_difference_as_percent_of_the_mean_size": 0.2, "mean_absolute_difference_in_changes_between_members_as_percent_of_their_mean_size": 3.9}, "PBEsol against r²SCAN+rVV10": {"on_each_member's_sign": {"agree": 6, "disagree": 0}, "on_each_pair's_order": {"agree": 13, "disagree": 0, "too_close_to_tell": 2}, "mean_difference": -0.442, "mean_absolute_difference_as_percent_of_the_mean_size": 16.1, "mean_absolute_difference_in_changes_between_members_as_percent_of_their_mean_size": 6.5}, "LDA against r²SCAN+rVV10": {"on_each_member's_sign": {"agree": 6, "disagree": 0}, "on_each_pair's_order": {"agree": 13, "disagree": 0, "too_close_to_tell": 2}, "mean_difference": -0.248, "mean_absolute_difference_as_percent_of_the_mean_size": 9.1, "mean_absolute_difference_in_changes_between_members_as_percent_of_their_mean_size": 16.1}, "HSE06 against r²SCAN+rVV10": {"on_each_member's_sign": {"agree": 6, "disagree": 0}, "on_each_pair's_order": {"agree": 13, "disagree": 0, "too_close_to_tell": 2}, "mean_difference": 0.828, "mean_absolute_difference_as_percent_of_the_mean_size": 30.2, "mean_absolute_difference_in_changes_between_members_as_percent_of_their_mean_size": 14.3}}}, {"quantity": "the barrier to uniform reversal by the layered hexagonal structure, in meV per formula unit", "methods_and_checks": ["DFT, from structures that the learned potential PET-MAD proposed. Each semilocal functional has its own relaxations, and any other method is a single point on those of r²SCAN+rVV10. A barrier is its top over the starting state, so it leaves out the larger climb from any lower structure on the way. Barriers have no measured values. The nearest checks against measurements follow, for r²SCAN+rVV10. The steepest slope of a uniform reversal's energy against its polarisation, in stress-free cells, against alloy films' coercive fields: 4.0 times as large on 9 values (mark 50%). This missed our marks. In clamped AlScN it's 6 times. Films switch by nuclei and moving walls. That slope's relative changes, against those of coercive fields: the changes are 39% off; 12 of 14 go the right way. This met our marks."], "members": [{"member": "B", "r²SCAN+rVV10": 252.6, "r²SCAN": 259.1, "PBEsol": 238.8, "LDA": 244.9, "HSE06": 257.1}, {"member": "Y", "r²SCAN+rVV10": 243.5, "r²SCAN": 254.0, "PBEsol": 221.7, "LDA": 224.7, "HSE06": 251.0}, {"member": "La", "r²SCAN+rVV10": 267.8, "r²SCAN": 276.9, "PBEsol": 241.6, "LDA": 247.1, "HSE06": 273.3}, {"member": "Lu", "r²SCAN+rVV10": 240.2, "r²SCAN": 251.1, "PBEsol": 219.9, "LDA": 222.3, "HSE06": 249.0}, {"member": "Gd", "r²SCAN+rVV10": 249.8, "r²SCAN": 260.1, "PBEsol": 227.1, "LDA": 230.5, "HSE06": 257.3}, {"member": "In", "r²SCAN+rVV10": 266.2, "r²SCAN": 276.7, "PBEsol": 246.9, "LDA": 250.8, "HSE06": 275.0}], "agreement": {"margin": 2.0, "all methods": {"on_each_member's_sign": {"agree": 6, "disagree": 0}, "on_each_pair's_order": {"agree": 12, "disagree": 0, "too_close_to_tell": 3}}, "r²SCAN against r²SCAN+rVV10": {"on_each_member's_sign": {"agree": 6, "disagree": 0}, "on_each_pair's_order": {"agree": 13, "disagree": 0, "too_close_to_tell": 2}, "mean_difference": 9.63, "mean_absolute_difference_as_percent_of_the_mean_size": 3.8, "mean_absolute_difference_in_changes_between_members_as_percent_of_their_mean_size": 12.6}, "PBEsol against r²SCAN+rVV10": {"on_each_member's_sign": {"agree": 6, "disagree": 0}, "on_each_pair's_order": {"agree": 13, "disagree": 0, "too_close_to_tell": 2}, "mean_difference": -20.7, "mean_absolute_difference_as_percent_of_the_mean_size": 8.2, "mean_absolute_difference_in_changes_between_members_as_percent_of_their_mean_size": 35.3}, "LDA against r²SCAN+rVV10": {"on_each_member's_sign": {"agree": 6, "disagree": 0}, "on_each_pair's_order": {"agree": 14, "disagree": 0, "too_close_to_tell": 1}, "mean_difference": -16.6, "mean_absolute_difference_as_percent_of_the_mean_size": 6.6, "mean_absolute_difference_in_changes_between_members_as_percent_of_their_mean_size": 37.1}, "HSE06 against r²SCAN+rVV10": {"on_each_member's_sign": {"agree": 6, "disagree": 0}, "on_each_pair's_order": {"agree": 12, "disagree": 0, "too_close_to_tell": 3}, "mean_difference": 7.1, "mean_absolute_difference_as_percent_of_the_mean_size": 2.8, "mean_absolute_difference_in_changes_between_members_as_percent_of_their_mean_size": 15.0}}}, {"quantity": "the barrier on the lowest free path found, in meV per formula unit", "methods_and_checks": ["DFT, from structures that the learned potential PET-MAD proposed. Each semilocal functional has its own relaxations, and any other method is a single point on those of r²SCAN+rVV10. A barrier is its top over the starting state, so it leaves out the larger climb from any lower structure on the way. On a free path the rows of atoms needn't reverse in step, so its barrier depends on the cell's size. The main method is r²SCAN+rVV10. The other methods have only the saddle that is highest in the main one. Barriers have no measured values. The nearest checks against measurements follow, for r²SCAN+rVV10. The steepest slope of a uniform reversal's energy against its polarisation, in stress-free cells, against alloy films' coercive fields: 4.0 times as large on 9 values (mark 50%). This missed our marks. In clamped AlScN it's 6 times. Films switch by nuclei and moving walls. That slope's relative changes, against those of coercive fields: the changes are 39% off; 12 of 14 go the right way. This met our marks."], "members": [{"member": "B", "r²SCAN+rVV10": 87.3, "r²SCAN": 83.3, "PBEsol": 80.9, "LDA": 85.9, "HSE06": 80.5}, {"member": "Y", "r²SCAN+rVV10": 86.4, "r²SCAN": 82.1, "PBEsol": 79.8, "LDA": 85.0, "HSE06": 79.3}, {"member": "La", "r²SCAN+rVV10": 87.3, "r²SCAN": 81.6, "PBEsol": 80.3, "LDA": 87.1, "HSE06": 78.1}, {"member": "Lu", "r²SCAN+rVV10": 88.5, "r²SCAN": 83.8, "PBEsol": 82.1, "LDA": 87.8, "HSE06": 80.4}, {"member": "Gd", "r²SCAN+rVV10": 87.4, "r²SCAN": 82.9, "PBEsol": 80.5, "LDA": 85.9, "HSE06": 80.0}, {"member": "In", "r²SCAN+rVV10": 91.9, "r²SCAN": 87.3, "PBEsol": 85.8, "LDA": 91.0, "HSE06": 84.4}], "agreement": {"margin": 2.0, "all methods": {"on_each_member's_sign": {"agree": 6, "disagree": 0}, "on_each_pair's_order": {"agree": 5, "disagree": 0, "too_close_to_tell": 10}}, "r²SCAN against r²SCAN+rVV10": {"on_each_member's_sign": {"agree": 6, "disagree": 0}, "on_each_pair's_order": {"agree": 5, "disagree": 0, "too_close_to_tell": 10}, "mean_difference": -4.63, "mean_absolute_difference_as_percent_of_the_mean_size": 5.3, "mean_absolute_difference_in_changes_between_members_as_percent_of_their_mean_size": 31.4}, "PBEsol against r²SCAN+rVV10": {"on_each_member's_sign": {"agree": 6, "disagree": 0}, "on_each_pair's_order": {"agree": 6, "disagree": 0, "too_close_to_tell": 9}, "mean_difference": -6.57, "mean_absolute_difference_as_percent_of_the_mean_size": 7.5, "mean_absolute_difference_in_changes_between_members_as_percent_of_their_mean_size": 19.9}, "LDA against r²SCAN+rVV10": {"on_each_member's_sign": {"agree": 6, "disagree": 0}, "on_each_pair's_order": {"agree": 6, "disagree": 0, "too_close_to_tell": 9}, "mean_difference": -1.02, "mean_absolute_difference_as_percent_of_the_mean_size": 1.2, "mean_absolute_difference_in_changes_between_members_as_percent_of_their_mean_size": 29.2}, "HSE06 against r²SCAN+rVV10": {"on_each_member's_sign": {"agree": 6, "disagree": 0}, "on_each_pair's_order": {"agree": 5, "disagree": 0, "too_close_to_tell": 10}, "mean_difference": -7.68, "mean_absolute_difference_as_percent_of_the_mean_size": 8.7, "mean_absolute_difference_in_changes_between_members_as_percent_of_their_mean_size": 48.4}}}, {"quantity": "the polarisation that reverses by the layered hexagonal structure, in μC/cm²", "methods_and_checks": ["DFT, from structures that the learned potential PET-MAD proposed. Each semilocal functional has its own relaxations, and any other method is a single point on those of r²SCAN+rVV10. The nearest checks against measurements follow, for r²SCAN+rVV10. The polarisation, against the remanent one of AlScN, AlBN, AlYN, AlGdN, GaScN and ZnMgO films: 7% off on 15 values (mark 10%); the changes are 37% off; 6 of 6 go the right way. This met our marks."], "members": [{"member": "B", "r²SCAN+rVV10": 122.0, "r²SCAN": 121.9, "PBEsol": 122.2, "LDA": 124.3}, {"member": "Y", "r²SCAN+rVV10": 117.4, "r²SCAN": 117.3, "PBEsol": 117.5, "LDA": 119.4}, {"member": "La", "r²SCAN+rVV10": 117.3, "r²SCAN": 117.1, "PBEsol": 117.2, "LDA": 119.2}, {"member": "Lu", "r²SCAN+rVV10": 118.2, "r²SCAN": 118.1, "PBEsol": 118.4, "LDA": 120.4}, {"member": "Gd", "r²SCAN+rVV10": 117.6, "r²SCAN": 117.5, "PBEsol": 117.6, "LDA": 119.6}, {"member": "In", "r²SCAN+rVV10": 120.5, "r²SCAN": 120.2, "PBEsol": 120.6, "LDA": 122.8}], "agreement": {"margin": 0.3, "all methods": {"on_each_member's_sign": {"agree": 6, "disagree": 0}, "on_each_pair's_order": {"agree": 12, "disagree": 0, "too_close_to_tell": 3}}, "r²SCAN against r²SCAN+rVV10": {"on_each_member's_sign": {"agree": 6, "disagree": 0}, "on_each_pair's_order": {"agree": 12, "disagree": 0, "too_close_to_tell": 3}, "mean_difference": -0.15, "mean_absolute_difference_as_percent_of_the_mean_size": 0.1, "mean_absolute_difference_in_changes_between_members_as_percent_of_their_mean_size": 3.9}, "PBEsol against r²SCAN+rVV10": {"on_each_member's_sign": {"agree": 6, "disagree": 0}, "on_each_pair's_order": {"agree": 12, "disagree": 0, "too_close_to_tell": 3}, "mean_difference": 0.0833, "mean_absolute_difference_as_percent_of_the_mean_size": 0.1, "mean_absolute_difference_in_changes_between_members_as_percent_of_their_mean_size": 6.3}, "LDA against r²SCAN+rVV10": {"on_each_member's_sign": {"agree": 6, "disagree": 0}, "on_each_pair's_order": {"agree": 12, "disagree": 0, "too_close_to_tell": 3}, "mean_difference": 2.12, "mean_absolute_difference_as_percent_of_the_mean_size": 1.8, "mean_absolute_difference_in_changes_between_members_as_percent_of_their_mean_size": 9.3}}}]}